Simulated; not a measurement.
{"formula": "C10H12N2O10S2Zn", "space_group": "P2_1/c", "property": "electric field gradients and quadrupole couplings", "method": {"name": "r²SCAN+rVV10", "program": "dft", "known_error": "In our tests on 74 crystals, 83 quadrupole couplings of various elements lay typically 10% from the measured ones, and within 25% four times in five, though small ones can be far off."}, "notes": ["The gradients are for atoms at rest. Vzz is the tensor's principal value of largest size. A coupling is the size of eQVzz/h, for the isotope's tabulated quadrupole moment Q (Stone, IAEA, INDC(NDS)-0833, 2021). A site's number counts its element's sites in the structure's order.", "Our tests had no ²H, and no ¹⁴N in a molecule. Where water or a CH₃, NH₃ or NH₄ group turns, a measured coupling is an average, and can be far smaller.", "The remaining notes are on the crystal's structure and ground state.", "In a crystal of molecules, the gap in r²SCAN+rVV10 was typically 35 to 45% narrower than by G₀W₀ in our tests."], "caution": "Some of these results are doubtful; see the notes after them.", "structure": {"cell": {"a": 4.82, "b": 20.76, "c": 7.235, "beta": 97.5}, "sites": [["N", "4e", 0.4799, 0.1869, 0.4896], ["H", "4e", 0.1955, 0.7351, 0.855], ["H", "4e", 0.1534, 0.1355, 0.3446], ["H", "4e", 0.2439, 0.5877, 0.3325], ["H", "4e", 0.2723, 0.0349, 0.5237], ["H", "4e", 0.398, 0.5226, 0.2969], ["H", "4e", 0.4072, 0.2291, 0.4276], ["Zn", "2a", 0, 0, 0], ["C", "4e", 0.223, 0.6359, 0.7691], ["C", "4e", 0.3015, 0.6891, 0.8754], ["C", "4e", 0.3281, 0.1324, 0.4545], ["C", "4e", 0.3747, 0.5766, 0.799], ["C", "4e", 0.3972, 0.0778, 0.5539], ["O", "4e", 0.1141, 0.665, 0.4211], ["O", "4e", 0.1961, 0.0882, 0.9567], ["O", "4e", 0.212, 0.5428, 0.296], ["O", "4e", 0.2096, 0.2009, 0.8665], ["O", "4e", 0.319, 0.5255, 0.7035], ["S", "4e", 0.0382, 0.1488, 0.9227]], "relaxed_in": "r²SCAN+rVV10", "starting_structure": "a measured one from the Crystallography Open Database"}, "values": {"sites": {"N": {"Vzz_1e21_V_per_m2": -3.15, "asymmetry": 0.8, "Vzz_axis": "at 90° to the line to its nearest atom, an H", "isotope": "14N", "quadrupole_coupling_size_MHz": 1.56, "highest_NQR_line_MHz": 1.48}, "H1": {"Vzz_1e21_V_per_m2": 2.62, "asymmetry": 0.07, "isotope": "2H", "quadrupole_coupling_size_MHz": 0.181, "highest_NQR_line_MHz": 0.139}, "H2": {"Vzz_1e21_V_per_m2": 2.72, "asymmetry": 0.07, "isotope": "2H", "quadrupole_coupling_size_MHz": 0.188, "highest_NQR_line_MHz": 0.145}, "H3": {"Vzz_1e21_V_per_m2": 3.7, "asymmetry": 0.09, "isotope": "2H", "quadrupole_coupling_size_MHz": 0.256, "highest_NQR_line_MHz": 0.197}, "H4": {"Vzz_1e21_V_per_m2": 2.86, "asymmetry": 0.07, "isotope": "2H", "quadrupole_coupling_size_MHz": 0.198, "highest_NQR_line_MHz": 0.152}, "H5": {"Vzz_1e21_V_per_m2": 3.03, "asymmetry": 0.12, "isotope": "2H", "quadrupole_coupling_size_MHz": 0.209, "highest_NQR_line_MHz": 0.163}, "H6": {"Vzz_1e21_V_per_m2": 2.87, "asymmetry": 0.18, "isotope": "2H", "quadrupole_coupling_size_MHz": 0.198, "highest_NQR_line_MHz": 0.158}, "Zn": {"Vzz_1e21_V_per_m2": 3.35, "asymmetry": 0.31, "isotope": "67Zn", "quadrupole_coupling_size_MHz": 9.87, "highest_NQR_line_MHz": 2.91}, "C1": {"Vzz_1e21_V_per_m2": -1.29, "asymmetry": 0.5}, "C2": {"Vzz_1e21_V_per_m2": -3.38, "asymmetry": 0.83}, "C3": {"Vzz_1e21_V_per_m2": -3.47, "asymmetry": 0.66}, "C4": {"Vzz_1e21_V_per_m2": 3.44, "asymmetry": 0.67}, "C5": {"Vzz_1e21_V_per_m2": 2.16, "asymmetry": 0.32}, "O1": {"Vzz_1e21_V_per_m2": 12.1, "asymmetry": 0.12, "isotope": "17O", "quadrupole_coupling_size_MHz": 7.52, "highest_NQR_line_MHz": 2.25}, "O2": {"Vzz_1e21_V_per_m2": 12.8, "asymmetry": 0.23, "isotope": "17O", "quadrupole_coupling_size_MHz": 7.91, "highest_NQR_line_MHz": 2.35}, "O3": {"Vzz_1e21_V_per_m2": -12.1, "asymmetry": 0.84, "isotope": "17O", "quadrupole_coupling_size_MHz": 7.47, "highest_NQR_line_MHz": 2.03}, "O4": {"Vzz_1e21_V_per_m2": 12.5, "asymmetry": 0.13, "isotope": "17O", "quadrupole_coupling_size_MHz": 7.72, "highest_NQR_line_MHz": 2.31}, "O5": {"Vzz_1e21_V_per_m2": 12.3, "asymmetry": 0.85, "isotope": "17O", "quadrupole_coupling_size_MHz": 7.61, "highest_NQR_line_MHz": 2.06}, "S": {"Vzz_1e21_V_per_m2": 0.8, "asymmetry": 0.52, "isotope": "33S", "quadrupole_coupling_size_MHz": 1.34, "highest_NQR_line_MHz": 0.701}}}, "ground_state": {"method": "r²SCAN+rVV10", "program": "dft", "energy_above_hull_meV_per_atom": 178, "magnetic_order": "none"}, "notes_on_the_results": {"notes": ["By Löwdin's projections, N's p orbital along the axis of Vzz holds 1.45 electrons, and the two across it 1.26 each on average. These counts move charge from anions to cations, so they compare only between sites with like neighbours, and to about 0.03 electron. In our tests an imbalance of under 0.2 electron followed the gradient poorly.", "Where the asymmetry is near 1, Vzz's sign and axis say little.", "The remaining notes are on the crystal's structure and ground state.", "Its volume ends 5% smaller than in the measured structure from which it began. The calculation leaves out thermal and zero-point expansion."]}, "run_times": {"this_property": ["r²SCAN+rVV10 single point with electric field gradients (74 atoms, 72 k-points): 52 s on 16 vCPUs (Intel Xeon).", "r²SCAN+rVV10 single point (74 atoms, 72 k-points): 65 s on 16 vCPUs (Intel Xeon).", "Together these used 31 vCPU-minutes."]}}